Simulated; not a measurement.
{"formula": "Zn3BeO4", "space_group": "Pmn2_1", "property": "point defect", "of": {"defect": "interstitial O"}, "method": {"name": "HSE06 supercell at one k-point, with the atoms held where r²SCAN left them after a search in PBEsol, and corrected for its size", "program": "VASP 6.6.1, with our DFT code for the band gap and the permittivities, and pydefect 0.10.1 for the correction"}, "notes": ["Charges from +2 to −2 were calculated, in a supercell of 64 atoms whose images lie 9.6 Å apart. There, at one mean-value k-point, away from Γ, VASP relaxed 17 defect structures with PBEsol, and then, with r²SCAN, the best at each charge that the defect held. A relaxation stops, often at its first step in the second functional, once it is predicted to gain under 4 meV more in the first or 8 meV in the second, and that gain is counted. One that runs out of steps may have up to 50 meV left. The size correction (after Kumagai and Oba) uses a static permittivity of 8.3 to 9.0 by axis.", "Each charge's spin was chosen at a k-point that splits degenerate levels, and in PBEsol unless another came close there, so a higher one may be the true one. Only its likeliest places were calculated, so a lower one may have been missed. Only the nearest neighbours are listed, so longer bonds may be left out.", "The remaining notes are on the crystal's structure and ground state.", "The gap of an oxide of Zn, Cd, In or tetravalent Sn in r²SCAN is often half the real one."], "caution": "Some of these results are doubtful; see the notes after them.", "values": {"host_band_gap_eV": 3.48, "stable_charges": [1, 0, -2], "transition_levels": [{"charges": "+1/0", "above_valence_band_eV": 0.6, "below_conduction_band_eV": 2.88}, {"charges": "0/-2", "above_valence_band_eV": 3.22, "below_conduction_band_eV": 0.26}]}, "structure": {"cell": {"a": 6.163, "b": 5.35, "c": 5.011}, "sites": [["Zn", "2a", 0, 0.1536, 0], ["Zn", "4b", 0.2476, 0.3283, 0.4979], ["Be", "2a", 0, 0.8273, 0.4966], ["O", "2a", 0, 0.1199, 0.6066], ["O", "2a", 0, 0.8229, 0.1689], ["O", "4b", 0.2231, 0.6817, 0.6047]], "relaxed_in": "r²SCAN", "starting_structure": "a calculated one from the Alexandria database"}, "ground_state": {"method": "r²SCAN", "program": "our DFT code", "energy_above_hull_meV_per_atom": 23, "magnetic_order": "none"}, "notes_on_the_results": {"notes": ["VASP then ran HSE06 on four of the defect's structures and on the perfect cell, with the atoms held. Those are the states that were stable in r²SCAN or might become so, and the hybrid hasn't tested any other charge. The valence-band top is the perfect cell's highest level, moved by r²SCAN's step from its k-point to the true top, and the gap of 3.5 eV is HSE06's by our DFT code.", "As the Fermi level rises through the gap, the defect's charge goes from +1 to 0, then −2. (+1/0) lies 0.60 eV above the valence-band top and 2.88 eV below the conduction-band bottom. (0/−2) lies 3.22 eV above the valence-band top and 0.26 eV below the conduction-band bottom. It takes more than one electron at once (negative U), and there the charge −1 lies 0.27 eV higher.", "Counting from the valence-band top, the study from r²SCAN's energies, in the same gap, has (+1/0) at 0.93 eV; (0/−2) at 3.10 eV.", "At a charge of −2, it has 5 Zn at 1.96 to 2.14 Å, 1 Be at 2.21 Å and 3 O at 2.36 Å. At a charge of 0, it has 1 O at 1.50 Å, and one O atom has moved 0.7 Å away from it. At a charge of +1, with one unpaired electron and 69% of the atoms' spin on two O, it has 1 O at 1.40 Å.", "At a charge of +1, HSE06 leaves a force of 2.6 eV/Å, net of any in the perfect cell, on an atom, so that state might gain up to some tenths of an eV by relaxing.", "That near the conduction-band bottom, and at so high a charge, (0/−2) may not lie in the gap at all, given the error of the correction for the cell's size.", "HSE06 often makes so wide a gap too narrow, by a few tenths of an eV or, in the widest, by over 2 eV, so levels may lie further from one edge or both than is given, and one just inside the true gap may be missed.", "The remaining notes are on the crystal's structure and ground state.", "Learned potentials relaxed some other structures of this formula and put them higher, and DFT didn't calculate them, so one may still be lower."], "on_the_method": {"known_error": "This sort of defect wasn't checked systematically, but donors' levels deeper than 0.1 eV were 0.3 eV from measured ones on average, and anion vacancies' 0.5 eV."}}, "run_times": {"this_property": ["Our DFT code, r²SCAN single point (16 atoms, 72 k-points): 12 s on 4 vCPUs (AMD EPYC).", "Our DFT code, HSE06 single point (16 atoms, 64 k-points): 37 s on 16 vCPUs (AMD EPYC).", "Our DFT code, r²SCAN single point with band energies (16 atoms, 108 k-points, bands at 4 k-points): 17 s on 4 vCPUs (AMD EPYC).", "Our DFT code, r²SCAN DFPT Γ-point phonons, permittivity and Born charges with their ground state (16 atoms, 96 k-points, further k-points of its own for the field's response): 62 s on 16 vCPUs (AMD EPYC).", "pydefect, finite-size charge corrections, 19 runs: 2 to 3 s each on 4 vCPUs (AMD EPYC), summing to 44 s.", "Its runs, timed or not, include those on the perfect crystal, and the semilocal search for the defect's structures."]}}